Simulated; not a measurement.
{"formula": "C12H12CoN8O2", "space_group": "P2_1/c", "property": "effective masses", "method": {"name": "r²SCAN+rVV10 without spin–orbit coupling or phonons, as the bare bands' conductivity masses, averaged over each edge's carriers at 300 K", "program": "The DFT code and BoltzTraP2 26.3.1"}, "notes": ["A carrier's mass is the harmonic mean over directions.", "The distance to the next band is the least at one k-point, among the states within 0.1 eV of the edge.", "The moments are held in their order, which a real crystal may have lost at 300 K. Another order, even of nearly the same energy, can halve or double a heavy mass.", "Values are capped at 50 mₑ. A heavier mass is only rough, and the interpolation's noise can make it far too light.", "Coordinates of k are in the reciprocal axes of the conventional cell.", "The remaining notes are on the crystal's structure and ground state.", "r²SCAN makes azides too stable beside N₂. So an azide can seem stable though the real one would release energy by giving off N₂.", "Without a U, the gap in r²SCAN+rVV10 of a compound with moments on an open d shell can be several times too narrow.", "r²SCAN+rVV10 can choose the wrong magnetic order, or give one to a crystal that really has none."], "caution": "Some of these results are doubtful; see the notes after them.", "values": {"electron_mass_mₑ": 13, "electron_masses_by_direction_mₑ": {"at 6° from the normal to the ab plane": 6.7, "along b": 20, "at 6° from a": 28}, "electron_density_of_states_mass_mₑ": 9.0, "effective_density_of_conduction_states_at_300_K_per_cm3": 6.7e+20, "conduction_bottom_at": "zone-boundary point k = (0, 0.5, 0)", "distance_to_the_next_conduction_band_of_its_spin_eV": 0.85, "hole_mass_mₑ": 3.9, "hole_masses_by_direction_mₑ": {"along c": 1.9, "along b": 4.0, "normal to the bc plane": "over 50"}, "hole_density_of_states_mass_mₑ": 5.3, "effective_density_of_valence_states_at_300_K_per_cm3": 3e+20, "valence_top_at": "zone-boundary point k = (0, 0.5, 0.5)", "distance_to_the_next_valence_band_of_its_spin_eV": 0.07}, "structure": {"cell": {"a": 10.765, "b": 6.532, "c": 9.721, "beta": 109.25}, "sites": [["Co", "2a", 0, 0, 0], ["C", "4e", 0.1989, 0.1504, 0.6211], ["C", "4e", 0.2581, 0.0548, 0.2538], ["C", "4e", 0.3076, 0.0472, 0.7128], ["C", "4e", 0.3658, 0.1483, 0.3527], ["C", "4e", 0.3944, 0.1488, 0.8316], ["C", "4e", 0.4845, 0.5485, 0.5655], ["O", "4e", 0.3871, 0.7016, 0.5166], ["N", "4e", 0.0167, 0.7351, 0.6554], ["N", "4e", 0.0627, 0.7227, 0.2781], ["N", "4e", 0.1103, 0.6759, 0.402], ["N", "4e", 0.1742, 0.1516, 0.1389], ["H", "4e", 0.1299, 0.0733, 0.5285], ["H", "4e", 0.24, 0.6054, 0.7664], ["H", "4e", 0.3256, 0.6089, 0.1867], ["H", "4e", 0.2987, 0.6438, 0.4772], ["H", "4e", 0.4263, 0.0593, 0.4433], ["H", "4e", 0.4531, 0.0758, 0.1226]], "relaxed_in": "r²SCAN+rVV10", "starting_structure": "a measured one from the Crystallography Open Database"}, "ground_state": {"method": "r²SCAN+rVV10", "program": "dft", "energy_above_hull_meV_per_atom": 294, "magnetic_order": "antiferromagnetic"}, "notes_on_the_results": {"notes": ["Holes, whose edge lies at the zone-boundary point k = (0, 0.5, 0.5): 1.95 mₑ along c, 4.00 along b and 820 normal to the bc plane, with a harmonic mean of 3.93. Their density-of-states mass, with all bands and valleys, is 5.25 mₑ. At the edge's own wavevector, the next band of its spin lies 0.18 eV lower. Among the states within 0.1 eV of the edge, that vertical distance falls to about 0.07 eV.", "HSE06 puts the conduction bottom at zone-boundary point k = (0.5, 0, 0), so the electrons' masses may differ from these.", "The gap of these bands, 1.39 eV, is well under HSE06's, 3.52, but HSE06 can overstate the gaps of such compounds, so either may be the nearer.", "The remaining notes are on the crystal's structure and ground state.", "Its volume ends 6% smaller than in the measured structure from which it began."], "on_the_method": {"known_error": "We have no test on magnets or on bands as narrow as its electrons' and holes', whose masses depend strongly on the functional, and whose real carriers often hop as small polarons."}}, "run_times": {"this_property": ["r²SCAN+rVV10 single point with band energies, 5 runs (70 atoms, 60 k-points, spin-polarised): from 84 s (bands at 56 k-points) to 3.5 min (bands at 320 k-points) on 16 vCPUs (AMD EPYC), summing to 12 min.", "BoltzTraP2, band interpolation and Boltzmann transport (70 atoms, 8 bands, 370 irreducible k-points): 7 s on 4 vCPUs (AMD EPYC).", "Together these used 3.3 vCPU-hours."]}}